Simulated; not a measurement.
{"formula": "ZnSb", "space_group": "Pbca", "property": "dielectric response", "method": {"name": "r²SCAN perturbation theory, at 0 K", "program": "dft", "known_error": "In our tests against measurements, in r²SCAN, electronic permittivities of main-group and closed-shell compounds were typically 4% too high (65 crystals), and static ones from 20 to 40 were 16% off (20, mostly measured at room temperature)."}, "notes": ["In our tests on crystals that have gaps under 1.5 eV and no Pb or Bi, the electronic permittivity was up to 40% off.", "The indices and the reflectance, at normal incidence, hold well below the gap and above the vibrations, and the polarisability is by Clausius and Mossotti's relation. A single permittivity is a mean over directions, and the single index and the reflectance follow from the mean electronic permittivity. The principal indices are listed lowest first, and the birefringence is their spread.", "Tensors have x along a and y in the plane of a and b, and a Born tensor is that of the atom at its site's listed position, with a row for each direction of the field.", "The listed frequencies are harmonic, at Γ and transverse, with each degenerate set given once. Stability away from Γ wasn't calculated.", "The values leave out spin–orbit coupling."], "caution": "Some of these results are doubtful; see the notes after them.", "structure": {"cell": {"a": 6.218, "b": 7.732, "c": 8.136}, "sites": [["Zn", "8c", 0.0366, 0.1041, 0.1267], ["Sb", "8c", 0.1416, 0.5832, 0.8913]], "relaxed_in": "r²SCAN", "starting_structure": "a measured one from the Crystallography Open Database"}, "values": {"static_permittivity": 26.9, "electronic_permittivity": 21.7, "ionic_permittivity": 5.18, "refractive_index": 4.66, "principal_refractive_indices": [4.477, 4.567, 4.932], "birefringence": 0.454, "reflectance_below_the_gap": 0.418, "electronic_polarisability_Å3_per_formula_unit": 10.2, "static_permittivity_tensor": [[29.8, 0, 0], [0, 24.4, 0], [0, 0, 26.6]], "electronic_permittivity_tensor": [[24.3, 0, 0], [0, 20.0, 0], [0, 0, 20.9]], "born_charges_e": [{"site": "Zn", "mean": 2.02, "tensor": [[2.08, -0.31, -0.24], [-0.22, 1.94, -0.24], [-0.31, -0.54, 2.04]]}, {"site": "Sb", "mean": -2.02, "tensor": [[-2.08, 0.46, -0.59], [0.49, -1.94, -0.4], [-0.68, -0.73, -2.04]]}], "infrared_active_frequencies_cm-1": [48, 62, 64, 67, 69, 71, 117, 128, 128, 147, 147, 162, 179, 183, 191], "permittivity_that_each_adds": [0.44, 0.26, 0.13, 0.07, 0.36, 0.03, 0.17, 0.6, 0.52, 0.01, 0.43, 0.56, 0.35, 0.5, 0.75], "other_optical_frequencies_cm-1": [43, 54, 57, 63, 69, 71, 83, 86, 93, 93, 94, 101, 106, 120, 130, 131, 154, 160, 164, 169, 171, 174, 176, 180, 181, 186, 191, 192, 196, 196], "highest_polar_longitudinal_frequency_cm-1": 202}, "measured": ["The measured refractive index is 4.51, for light polarised along a, in the mid-infrared, by interference fringes in transmission, on a single crystal (Carlson, thesis, 1967). In this crystal's measurements the axes have been renamed where needed, so that they should be the calculated cell's. The papers may name them otherwise.", "The measured refractive index is 4.25, for light polarised along b, in the mid-infrared, by interference fringes in transmission, on a single crystal (Carlson, thesis, 1967). In this crystal's measurements the axes have been renamed where needed, so that they should be the calculated cell's. The papers may name them otherwise.", "The measured refractive index is 4.3, for light polarised along c, in the mid-infrared, by interference fringes in transmission, on a single crystal (Carlson, thesis, 1967). In this crystal's measurements the axes have been renamed where needed, so that they should be the calculated cell's. The papers may name them otherwise.", "An index that is measured with visible or near-infrared light lies above its long-wavelength limit, and the more so the nearer the light is to the gap.", "Measured: highest zone-centre phonon 195 cm⁻¹ (orthorhombic, single crystal, infrared reflectivity)."], "ground_state": {"method": "r²SCAN", "program": "dft", "energy_above_hull_meV_per_atom": 1, "magnetic_order": "none"}, "notes_on_the_results": {"notes": ["The k-mesh may be coarse for the vibrations. It wasn't refined further, since a small error in their forces would change the static permittivity by under 4%.", "The least direct gap is only 0.66 eV in r²SCAN, whose gaps are usually too narrow, so the electronic permittivity and the figures that grow with it may be too large. In our tests r²SCAN's ε∞ was 7% above measurement in GaAs, but 29% in Cu₂O, whose band edge has d states.", "Of the 5.18 that the ions add to the mean permittivity, 0.75 comes from the vibration at 191 cm⁻¹ (kinetic energy 66% Zn and 34% Sb), 0.60 from that at 128 cm⁻¹ (64% Sb and 36% Zn) and 0.56 from that at 162 cm⁻¹ (54% Zn and 46% Sb). The lowest vibration that adds 0.1 or more is at 48 cm⁻¹ (62% Zn and 38% Sb), and adds 0.44. The polar vibrations' mean frequency, weighted by what each adds and taken over inverse squares, is 97 cm⁻¹.", "The lowest optical vibration's kinetic energy is 62% Sb and 38% Zn, and the highest one's 56% Zn and 44% Sb.", "The structure's symmetry forbids piezoelectricity.", "The remaining notes are on the crystal's structure and ground state.", "In r²SCAN, a gap as narrow as this crystal's is often half the real one, or less."]}, "run_times": {"this_property": ["r²SCAN DFPT Γ-point phonons, permittivity and Born charges with their ground state (16 atoms, 96 k-points, 8×8×8 k-mesh for the density and further k-points of its own for the field's response): 6.2 min on 16 vCPUs (AMD EPYC)."]}}